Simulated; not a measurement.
{"formula": "Ba4Ta2O9", "space_group": "P6_3/m", "property": "relaxed structure and formation energy", "method": {"name": "r²SCAN", "program": "dft", "known_error": "On oxides and halides in our tests, it missed measured formation enthalpies by 0.07 eV per atom and volumes by 1% on average. Its competing phases and elements may have used any of our builds. Put on one zero, their energies agreed within 0.13 meV per atom in nine of ten, but about one magnetic run in fifty ended in another state."}, "notes": ["The values with spin–orbit coupling rest on a further run, with no atom moved. All the others leave it out.", "The hull is built from a list of measured and predicted phases of these elements, in the same method. Most of those were relaxed by a learned potential and then loosely by DFT, which in a few left the potential's cell as it was.", "In our tests the cohesive energies of 22 transition metals missed by 0.4 eV per atom on average, and a compound carries its elements' errors in proportion.", "A label such as Ba1 counts that element's sites, in the structure's order.", "The formation energy is relative to bcc Ba, bcc Ta and O₂ molecules.", "In a wide-gap oxide of Ti, V, Nb, Ta, Mo or W, the gap in r²SCAN is typically 0 to 15% below the measured edge of absorption, by our tests."], "values": {"formation_energy_eV_per_atom": -3.232, "energy_above_hull_meV_per_atom": 0, "cohesive_energy_eV_per_atom": 6.54, "band_gap_eV": 4.59, "gap_is_direct": true, "least_direct_gap_eV": 4.59, "density_g_per_cm3": 6.59, "volume_Å3_per_atom": 17.72, "magnetic_order": "none", "formation_energy_with_spin_orbit_eV_per_atom": -3.231, "band_gap_with_spin_orbit_eV": 4.58, "least_direct_gap_with_spin_orbit_eV": 4.58, "dimensions_of_bonding": 3, "is_polar": false, "nearest_neighbours_Å": {"Ta–O": 1.89, "Ba–O": 2.63}, "neighbours": {"Ba1": "12 O (3 at 2.76, 6 at 3.03 and 3 at 3.36 Å) [distorted BaO₁₂ anticuboctahedron]", "Ba2": "6 O at 2.63 Å [BaO₆ octahedron, angles 79 to 101°]", "Ba3": "6 O (3 at 2.66 and 3 at 2.79 Å) [3 more O at 3.50 Å]", "Ta": "6 O (3 at 1.89 and 3 at 2.15 Å) [TaO₆ octahedron, uneven bonds, angles 77 to 102°]", "O1": "2 Ta at 2.15 Å (88° apart) and 4 Ba (1 at 2.76, 2 at 2.79 and 1 at 3.36 Å)", "O2": "1 Ta at 1.89 Å and 3 Ba (1 at 2.63, 1 at 2.66 and 1 at 3.03 Å)"}, "shortest_distances_of_other_pairs_Å": {"Ta–Ta": 2.99, "Ba–Ta": 3.55, "Ba–Ba": 3.85}, "lowest_mixture_of_other_formulas": [{"formula": "Ba5Ta2O10", "space_group": "Cmc2_1", "share_of_atoms": 0.68, "formation_energy_eV_per_atom": -3.172, "structure_is_by_analogy": true}, {"formula": "Ba5Ta4O15", "space_group": "P-3m1", "share_of_atoms": 0.32, "formation_energy_eV_per_atom": -3.315, "structure_is_from": "the Materials Project"}], "energy_above_that_mixture_meV_per_atom": -15}, "measured": ["Measured: volume 17.83 Å³/atom (diffraction)."], "structure": {"cell": {"a": 6.095, "c": 16.528}, "sites": [["Ba", "2a", 0, 0, 0.25], ["Ba", "2b", 0, 0, 0], ["Ba", "4f", "1/3", "2/3", 0.1336], ["Ta", "4f", "1/3", "2/3", 0.6596], ["O", "6h", 0.4738, 0.046, 0.25], ["O", "12i", 0.1089, 0.3562, 0.6084]], "relaxed_in": "r²SCAN", "before_relaxation": {"source": "a calculated one from the Materials Project", "space_group": "P2_1/c", "cell": {"a": 6.184, "b": 16.64, "c": 12.36, "beta": 120.02}, "sites": [["Ba", "2a", 0, 0, 0], ["Ba", "2c", 0, 0, 0.5], ["Ba", "4e", 0.0033, 0.2477, 0.0007], ["Ba", "4e", 0.3284, 0.6348, 0.3408], ["Ba", "4e", 0.3326, 0.6339, 0.8284], ["Ta", "4e", 0.3266, 0.1646, 0.8302], ["Ta", "4e", 0.3501, 0.1534, 0.3356], ["O", "4e", 0.0576, 0.2426, 0.2927], ["O", "4e", 0.102, 0.1138, 0.6754], ["O", "4e", 0.1149, 0.104, 0.1809], ["O", "4e", 0.2346, 0.1143, 0.9412], ["O", "4e", 0.292, 0.0947, 0.4504], ["O", "4e", 0.3448, 0.607, 0.1369], ["O", "4e", 0.3654, 0.6096, 0.6199], ["O", "4e", 0.4253, 0.249, 0.2334], ["O", "4e", 0.4634, 0.744, 0.0245]]}}, "notes_on_the_results": {"notes": ["DFT reaches this structure both by itself and after a learned potential has taken the relaxation's first steps. No distortion of lower symmetry was looked for, except any that an order of spins or orbitals brings, so the crystal may be unstable against one.", "The crystal's relaxation began in space group P2_1/c with 60 atoms in the primitive cell, and ended within 0.03 Å of the higher symmetry of space group P6_3/m.", "Through its 12 O, Ba1 shares faces with 8 Ba and 6 Ta, and corners with 6 Ba. Through its 6 O, Ba2 shares faces with 2 Ba, and corners with 6 Ba (Ba–O–Ba 103°) and 6 Ta. Through its 6 O, Ba3 shares faces with 4 Ba, edges with 3 Ta, and corners with 3 Ba (Ba–O–Ba 103°) and 3 Ta. Through its 6 O, Ta shares faces with 3 Ba and 1 Ta, edges with 3 Ba, and corners with 6 Ba.", "Another structure of this formula, one from the Materials Project in space group P2_1/c, is level with the crystal, and has nearly the same volume.", "The relaxed crystal is itself among the listed phases, one from the Materials Project, and the Materials Project or the COD lists a sample in that entry's space group, which needn't be the relaxed crystal's.", "No moments survive from a start with parallel spins.", "The band gap is direct, at M."]}, "run_times": {"relaxation_and_ground_state": ["The learned potential PET-MAD, first guess at the structure, which DFT may not use (60 atoms): 31 s on 4 vCPUs (AMD EPYC).", "r²SCAN single point, 4 runs: from 9 s (30 atoms, 108 k-points) to 26 s (60 atoms, 12 k-points, spin-polarised) on 16 vCPUs (AMD EPYC), summing to 69 s.", "r²SCAN single point (30 atoms, 32 k-points): 18 s on 4 vCPUs (AMD EPYC).", "r²SCAN relaxation, 5 runs: from 9 s (30 atoms, 32 k-points, 2 steps) to 34 s (60 atoms, 12 k-points, 6 steps) on 16 vCPUs (AMD EPYC), summing to 2.0 min.", "r²SCAN single point with band energies, 2 runs (30 atoms, 32 k-points): 12 s (bands at 23 k-points) and 17 s (bands at 50 k-points) on 16 vCPUs (AMD EPYC).", "r²SCAN+SOC single point with band energies (30 atoms, 32 k-points, bands at 7 k-points): 25 s on 16 vCPUs (AMD EPYC).", "Together these used 68 vCPU-minutes."]}}